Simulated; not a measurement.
{"formula": "Bi4Te5Se", "space_group": "C2/m", "property": "electronic permittivity and Born charges", "method": {"name": "HSE06 perturbation theory, with the ions held, on the structure from r²SCAN+rVV10", "program": "dft", "known_error": "In our tests of HSE06 on 19 crystals without moments, the electronic permittivity was typically 2% from the measured one, and at worst 35% too low."}, "notes": ["HSE06, or a U, can also open a gap in a crystal that is really a metal, and an insulator's response then doesn't apply to it."], "caution": "The crystal's structure or ground state is in some doubt; see the notes after the results.", "structure": {"cell": {"a": 19.264, "b": 4.36, "c": 8.583, "beta": 103.84}, "sites": [["Bi", "4i", 0.1726, 0, 0.5785], ["Bi", "4i", 0.484, 0, 0.2442], ["Te", "2a", 0, 0, 0], ["Te", "4i", 0.3309, 0, 0.6853], ["Te", "4i", 0.3305, 0, 0.1561], ["Se", "2c", 0, 0, 0.5]], "relaxed_in": "r²SCAN+rVV10", "starting_structure": "a calculated one from the Alexandria database"}, "values": {"electronic_permittivity": null, "refractive_index": null, "principal_refractive_indices": null, "birefringence": null, "reflectance_below_the_gap": null, "electronic_polarisability_Å3_per_formula_unit": null, "electronic_permittivity_tensor": null, "born_charges_e": null}, "ground_state": {"method": "r²SCAN+rVV10", "program": "dft", "energy_above_hull_meV_per_atom": 99, "magnetic_order": "none"}, "notes_on_the_results": {"notes": ["No permittivity is given. The response's own run in HSE06 ended with no gap, or almost none. It had only one start, so its state needn't be the lowest.", "The crystal has no gap in r²SCAN+rVV10, and a separate run found one of 0.06 eV in HSE06. Band gap in HSE06, with spin–orbit coupling: none, or under 0.05 eV, against 0.06 eV without it.", "The remaining notes are on the crystal's structure and ground state.", "The ground state's bands, in r²SCAN+rVV10, touch or overlap only slightly, and that functional can close a real gap.", "Spin–orbit coupling takes the ground state's density of states at the Fermi level from 0.04 to 0.17 per eV per atom."]}, "run_times": {"this_property": ["HSE06 single point (10 atoms, 24 k-points): 25 s on 16 vCPUs (Intel Xeon)."]}}